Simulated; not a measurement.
{"formula": "AgPd(SO4)2", "space_group": "P-1", "property": "orbital make-up of the electronic states", "method": {"name": "r²SCAN, with Löwdin's projections of the states", "program": "our DFT code", "known_error": "In our tests on 61 crystals, our DFT code and VASP agreed within 0.05 eV on a centre and 1 point on a share nine times in ten, but another choice of orbitals often changes a share by 10 to 60% of itself, and typically moves a centre by 0.1 eV, or by 0.3 for an early metal's d and 0.7 for a metal's p."}, "notes": ["Our DFT code projects the states on free atoms' orbitals, made orthogonal by Löwdin's method, and our own script averages over energy, so counts and shares are approximate.", "A shell's centre is the mean energy of the middle 80% of its filled states, over all its element's atoms, and its marks are the means around their 10% and 90% points. Its count includes its share of the bonds, so a formally empty shell has one too.", "What a shell has below the lowest energy that is counted, as in the 2s bands of N, O and F, is left out, so its count can be short.", "Energies are from the valence-band top, and states are counted down to −12 eV. A shell may have gaps between its marks, so its centre is a mean and needn't be a level. Weight in a distant band can pull a mark far out, and the centre too.", "The shares of the highest filled and the lowest empty state are means over any states that are degenerate with them. Those within 0.3 eV can differ, since a flatter band nearby can outweigh that state.", "The rest of the states lies in shells that aren't named, such as most elements' outer s, or in no orbital, as between the atoms. Most metals' empty p shells aren't projected on, so their neighbours' counts and shares take in part of that weight.", "The remaining notes are on the crystal's structure and ground state.", "r²SCAN can choose the wrong magnetic order, or give one to a crystal that really has none."], "caution": "The crystal's structure or ground state is in some doubt; see the notes after the results.", "structure": {"cell": {"a": 4.663, "b": 4.756, "c": 7.794, "alpha": 75.55, "beta": 73, "gamma": 60.92}, "sites": [["Ag", "1a", 0, 0, 0], ["Pd", "1h", 0.5, 0.5, 0.5], ["S", "2i", 0.2344, 0.2517, 0.259], ["O", "2i", 0.0894, 0.4709, 0.6693], ["O", "2i", 0.2119, 0.9429, 0.318], ["O", "2i", 0.3078, 0.3185, 0.0626], ["O", "2i", 0.4873, 0.766, 0.671]], "relaxed_in": "r²SCAN", "starting_structure": "a calculated one from the Alexandria database"}, "values": {"filled_shells": {"Ag 4d": {"electrons_per_atom": 10.0, "centre_eV": -1.15, "lower_mark_eV": -2.3, "upper_mark_eV": -0.6}, "Pd 4d": {"electrons_per_atom": 8.2, "centre_eV": -3.03, "lower_mark_eV": -6.7, "upper_mark_eV": -0.9}, "S 3p": {"electrons_per_atom": 1.2, "centre_eV": -7.05, "lower_mark_eV": -8.4, "upper_mark_eV": -3.7}, "O 2p": {"electrons_per_atom": 4.8, "centre_eV": -3.97, "lower_mark_eV": -8.1, "upper_mark_eV": -1.1}}, "shares_within_0.3_eV_of_the_valence_band_top_percent": {"O 2p": 55, "Pd 4d": 29, "Ag 4d": 11, "the rest": 4}, "shares_within_0.3_eV_of_the_conduction_band_bottom_percent": {"Pd 4d": 52, "O 2p": 38, "S 3p": 1, "Ag 4d": 1, "the rest": 8}, "shares_of_the_highest_filled_state_percent": {"O 2p": 56, "Pd 4d": 28, "Ag 4d": 13, "the rest": 3}, "shares_of_the_lowest_empty_state_percent": {"Pd 4d": 47, "O 2p": 41, "S 3p": 1, "Ag 4d": 1, "the rest": 10}}, "ground_state": {"method": "r²SCAN", "program": "our DFT code", "energy_above_hull_meV_per_atom": 18, "magnetic_order": "antiferromagnetic"}, "notes_on_the_results": {"notes": ["The remaining notes are on the crystal's structure and ground state.", "The crystal's relaxation began in space group R-3 with 12 atoms in the primitive cell, and didn't keep that symmetry.", "Without a U, the gap in r²SCAN of a compound with moments on an open d shell can be several times too narrow."]}, "run_times": {"this_property": ["Our DFT code, r²SCAN single point with density of states (24 atoms, 96 k-points, 768-point k-mesh for the density of states, spin-polarised): 1.7 min on 16 vCPUs (AMD EPYC)."]}}